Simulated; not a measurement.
{"formula": "ScTi2", "space_group": "Cmcm", "property": "magnetic moments under pressure", "method": {"name": "r²SCAN, from cells of slightly less and more volume with the shape and atoms relaxed, at 0 K", "program": "dft", "known_error": "In our tests of r²SCAN on three strongly magnetic metals, the net moment's fall with pressure was within 12% of the measured one in two of them, but three times too small in YFe₂, and in 29 crystals whose d ln m/d ln V was 1 or more, another meta-GGA found no magnetic order in half, and typically differed by a factor of two in the rest."}, "caution": "The crystal's structure or ground state is in some doubt; see the notes after the results.", "values": {"log_moment_slope_with_log_volume": 3.34, "hydrostatic_bulk_modulus_GPa": 81.6}, "structure": {"cell": {"a": 9.68, "b": 5.122, "c": 4.778}, "sites": [["Sc", "4c", 0, 0.1948, 0.25], ["Ti", "8g", 0.1823, 0.6677, 0.25]], "relaxed_in": "r²SCAN", "starting_structure": "a calculated one from the Open Quantum Materials Database"}, "ground_state": {"method": "r²SCAN", "program": "dft", "energy_above_hull_meV_per_atom": 58, "magnetic_order": "antiferromagnetic"}, "notes_on_the_results": {"notes": ["With 2% less and more volume (steps of 0.02 in ln V), and the shape and atoms relaxed, in the same magnetic order, the pressure changes by +1.69 and −1.57 GPa, which is a bulk modulus of 81.6 GPa. Each 1% of volume changes a by 0.38%, b by 0.30% and c by 0.32%.", "The integral of the spin density's size, which is 0.67 μB per atom, changes by −6.67% when squeezed and by +6.69% when stretched, so d ln m/d ln V is 3.34.", "The remaining notes are on the crystal's structure and ground state.", "Only some starts reach its moments, and DFT often gives such a metal moments that the real one lacks, so this one's may not be real."]}, "run_times": {"this_property": ["r²SCAN relaxation in a fixed cell, 8 runs (6 atoms, 768 k-points, spin-polarised): from 24 s (2 steps) to 45 s (4 steps) on 16 vCPUs (AMD EPYC), summing to 4.9 min."]}}